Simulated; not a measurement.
{"material": "Pm-3m LaPd₃(110) on I4/mmm SrGa₄(112)", "family": "joints between two conductors", "design": {"substrate": "SrGa4", "film": "LaPd3", "fit": 1}, "method": "One abrupt interface between two stoichiometric slabs in vacuum, at 0 K, with the film strained to the substrate. Indices are on the axes of each space group's standard setting. Each crystal was relaxed beforehand in r²SCAN+rVV10 in VASP. The learned potential PET-MAD ranked its faces and endings, and with D3 chose the arrangement, and but for magnetic metals and some other magnets set the film's thinning and inner displacements and each slab's far face, which DFT holds as they are. r²SCAN+rVV10 in our DFT code (PAW, 480 eV, dipole correction) relaxed up to 6 Å on each side of the interface, and the same atoms of each slab alone, for up to three pairs of endings. The values are those of the pair with the highest work of separation less the cost of its two cuts, which is the potential's less what the bare slabs gain in DFT.", "check_against_measurements": {"summary": "The works were compared with published values for 30 pairs. The 6 pairs of solid elements, whose values rest on estimated surface energies, were 0.27 J/m² off (root mean square), but the 24 of a metal on a carbide, nitride or boride, mostly measured as liquid drops and then raised by 28% (the median by which the solid metals' calculated surface energies exceed their liquids' measured surface tensions), were 1.3 J/m² too high on average, and their differences hardly beat predicting none (1.15 against 1.26 J/m²). The work functions of 41 faces, nearly all of elements, were 0.31 eV off, and 0.11 eV too low on average. Works between other compounds, and the distance, are unchecked. About a fifth of the library was added after this comparison: most of its magnets, ordered alloys and semimetals, every crystal of over 24 atoms, and those with Pr, Nd or a noble gas.", "properties": {"work of separation": {"bar": "missed, with an error in a change of 1.18 J/m², against a bar of 0.45 and 1.44 for predicting no change", "least_change_taken_as_resolved": "1.45 J/m²"}, "contact potential": {"bar": "missed, with an error in a change of 0.41 eV, against a bar of 0.30 and 0.82 for predicting no change", "least_change_taken_as_resolved": "0.45 eV"}}}, "warnings": ["Nothing tests how far the two crystals would react in time, or whether this interface could be grown. Other faces, endings or oxygen contents can give very different values."], "substrate": {"formula": "SrGa4", "space_group": "I4/mmm", "lattice_lengths_A": [4.405, 4.405, 10.643], "face": "(112)", "cells_in_the_ending": 1, "outer_planes_before_relaxing": "Ga, SrGa₂ at 0.6 Å, Ga at 1.3 Å, Ga at 2.7 Å", "on_the_relaxed_bare_face": "each element's outermost atom lies at a depth of 0.0 Å for Ga and 0.4 Å for Sr", "bare_work_function_eV": 3.85}, "film": {"formula": "LaPd3", "space_group": "Pm-3m", "lattice_lengths_A": [4.184, 4.184, 4.184], "face": "(110)", "cells_in_the_ending": 1, "outer_planes_before_relaxing": "Pd₂, LaPd at 1.5 Å, Pd₂ at 3.0 Å", "on_the_relaxed_bare_face": "each element's outermost atom lies at a depth of 0.0 Å for Pd and 1.0 Å for La", "note": "The lattice lengths are the unstrained crystal's, and the bare levels the strained film's.", "bare_work_function_eV": 4.14}, "fit": "3 cells of LaPd₃(110) on 2 of SrGa₄(112), with [1-10] along [11-1], in 76.8 Å² and 98 atoms; the film is strained by +4.2% and −0.7% in the plane and −1.2% along its normal", "values": {"work_of_separation_J_per_m2": 2.61, "shortest_distance_across_A": 2.39, "contact_potential_eV": 0.3}, "standard_errors": {}, "definitions": {"work_of_separation_J_per_m2": "The energy to part the interface into two relaxed slabs, with the film still strained.", "shortest_distance_across_A": "The shortest distance between an atom of the substrate and one of the film.", "contact_potential_eV": "The film's work function less the substrate's, on the bare faces that join."}, "search": ["the learned potential PET-MAD, with D3's dispersion, relaxed 32 placings of 3 pairs of endings, and has a work of separation of 2.66 J/m² for this one", "SrGa₄ ends, before relaxing and in one cell of its face, in Ga, SrGa₂ at 0.6 Å, Ga at 1.3 Å, Ga at 2.7 Å", "LaPd₃ ends, before relaxing and in one cell of its face, in Pd₂, LaPd at 1.5 Å, Pd₂ at 3.0 Å"], "other_endings": ["in the same DFT with LaPd₃ ending in Pd, LaPd at 1.5 Å, Pd₂ at 3.0 Å (the cut goes through a plane of Pd₂, and leaves it partly filled, with Pd), which ranks 0.31 J/m² behind: contact potential −0.32 eV and work of separation 2.29 J/m², with a bare work function of 3.52 eV for LaPd₃ and Pd–Ga nearest across (its joined cell's furthest atom, of Ga, moved 1.61 Å; less sure, for a rearranged joined cell, a rearranged bare slab and the start of a reaction or of mixing)", "in the same DFT with LaPd₃ ending in LaPd, Pd₂ at 1.5 Å, LaPd at 3.0 Å, which ranks 0.69 J/m² behind: contact potential −1.11 eV and work of separation 1.91 J/m², with a bare work function of 2.73 eV for LaPd₃ and Pd–Ga nearest across (its joined cell's furthest atom, of Ga, moved 2.25 Å; less sure, for a rearranged joined cell and the start of a reaction or of mixing)"], "bonding": "shortest distance across 2.39 Å (Pd–Ga, the film's atom first); contacts within 1.17 times their covalent radii and 0.7 Å of both atoms' shortest: Pd–Ga 23.4 per nm² at 2.39–2.89 Å, Pd–Sr 6.5 per nm² at 2.87–3.47 Å, La–Ga 2.6 per nm² at 3.37 Å", "structure": {"cell_A": [[6.166, 0.0, 0.0], [0.0, 12.46, 0.0], [0.0, 0.0, 38.4]], "symbols": "Ga Sr Ga Ga Ga Ga Sr Ga Ga Ga Ga Sr Ga Ga Ga Ga Sr Ga Ga Ga Ga Sr Ga Ga Ga Ga Sr Ga Ga Ga Ga Sr Ga Ga Ga Ga Sr Ga Ga Ga Ga Sr Ga Ga Ga Ga Sr Ga Ga Ga La Pd Pd Pd La Pd Pd Pd La Pd Pd Pd La Pd Pd Pd La Pd Pd Pd La Pd Pd Pd La Pd Pd Pd La Pd Pd Pd La Pd Pd Pd La Pd Pd Pd La Pd Pd Pd La Pd Pd Pd", "substrate_atoms": 50, "positions_from_the_learned_potential_A": [[1.33, 3.11, 7.53], [0.04, 0.0, 7.9], [3.11, 4.88, 7.93], [3.11, 1.35, 7.93], [5.0, 3.12, 8.3], [2.54, 12.46, 10.15], [1.43, 3.11, 10.75], [4.5, 1.64, 10.58], [4.5, 4.59, 10.58], [0.28, 12.46, 11.25], [4.1, 3.12, 12.73], [3.02, -0.0, 13.36], [6.1, 4.67, 13.36], [6.1, 1.56, 13.36], [1.94, 3.12, 14.0], [5.63, 0.0, 15.31], [4.59, 3.12, 16.19], [1.52, 1.62, 15.96], [1.53, 4.64, 16.14], [3.44, 12.46, 16.58], [1.25, 3.02, 18.25], [0.15, 0.0, 18.2], [3.15, 4.65, 19.04], [3.17, 1.31, 18.84], [5.36, 2.5, 19.63], [1.33, 9.34, 7.53], [0.04, 6.23, 7.9], [3.11, 11.11, 7.93], [3.11, 7.58, 7.93], [5.0, 9.35, 8.3], [2.54, 6.23, 10.15], [1.43, 9.34, 10.75], [4.5, 7.87, 10.58], [4.5, 10.82, 10.58], [0.28, 6.23, 11.25], [4.1, 9.34, 12.73], [3.02, 6.23, 13.36], [6.1, 10.9, 13.36], [6.1, 7.79, 13.36], [1.94, 9.34, 14.0], [5.68, 6.23, 15.5], [4.59, 9.34, 16.19], [1.53, 7.82, 16.14], [1.51, 10.85, 15.95], [3.49, 6.23, 16.88], [1.25, 9.45, 18.23], [6.16, 6.23, 18.81], [3.17, 11.14, 18.84], [3.14, 7.81, 19.04], [5.37, 9.97, 19.64], [6.03, 6.24, 30.87], [2.95, 6.23, 30.67], [1.33, 8.31, 29.49], [4.57, 8.31, 29.49], [2.95, 6.24, 27.93], [6.03, 6.23, 28.02], [4.5, 8.31, 26.51], [1.4, 8.31, 26.5], [6.04, 6.23, 25.08], [2.93, 6.24, 25.05], [1.42, 8.36, 23.6], [4.46, 8.31, 23.69], [2.84, 6.23, 22.14], [6.14, 6.24, 22.26], [4.69, 8.08, 20.96], [1.24, 8.35, 20.67], [6.03, 10.39, 30.87], [2.95, 10.39, 30.67], [1.33, 0.0, 29.49], [4.57, 0.01, 29.49], [2.95, 10.39, 27.93], [6.03, 10.39, 28.02], [4.5, 0.0, 26.51], [1.4, 0.01, 26.5], [6.03, 10.41, 25.03], [2.95, 10.41, 25.03], [1.45, 0.01, 23.57], [4.47, 0.01, 23.58], [2.98, 10.33, 22.08], [6.08, 10.44, 22.08], [4.71, 12.46, 20.68], [1.6, 0.0, 20.68], [6.03, 2.09, 30.87], [2.95, 2.08, 30.67], [1.33, 4.16, 29.49], [4.57, 4.16, 29.49], [2.95, 2.08, 27.93], [6.03, 2.08, 28.02], [4.5, 4.16, 26.51], [1.4, 4.16, 26.5], [6.03, 2.06, 25.02], [2.95, 2.06, 25.03], [1.41, 4.11, 23.6], [4.46, 4.16, 23.69], [2.98, 2.14, 22.07], [6.08, 2.02, 22.06], [4.69, 4.39, 20.96], [1.24, 4.12, 20.67]], "relaxed_positions_A": [[1.33, 3.11, 7.53], [0.04, 0.0, 7.9], [3.11, 4.88, 7.93], [3.11, 1.35, 7.93], [5.0, 3.12, 8.3], [2.54, 12.46, 10.15], [1.43, 3.11, 10.75], [4.5, 1.64, 10.58], [4.5, 4.59, 10.58], [0.28, 12.46, 11.25], [4.1, 3.12, 12.73], [3.02, 0.0, 13.36], [6.1, 4.67, 13.36], [6.1, 1.56, 13.36], [1.94, 3.12, 14.0], [5.62, 0.0, 15.33], [4.58, 3.13, 16.16], [1.49, 1.61, 15.98], [1.51, 4.64, 16.16], [3.44, 12.46, 16.58], [1.23, 3.03, 18.3], [0.08, 0.0, 18.24], [3.13, 4.7, 19.09], [3.12, 1.3, 18.84], [5.29, 2.52, 19.61], [1.33, 9.34, 7.53], [0.04, 6.23, 7.9], [3.11, 11.11, 7.93], [3.11, 7.58, 7.93], [5.0, 9.35, 8.3], [2.54, 6.23, 10.15], [1.43, 9.34, 10.75], [4.5, 7.87, 10.58], [4.5, 10.82, 10.58], [0.28, 6.23, 11.25], [4.1, 9.34, 12.73], [3.02, 6.23, 13.36], [6.1, 10.9, 13.36], [6.1, 7.79, 13.36], [1.94, 9.34, 14.0], [5.66, 6.23, 15.53], [4.58, 9.33, 16.16], [1.51, 7.82, 16.16], [1.49, 10.85, 15.98], [3.47, 6.23, 16.9], [1.23, 9.43, 18.3], [6.15, 6.23, 18.82], [3.12, 11.16, 18.85], [3.13, 7.76, 19.09], [5.29, 9.95, 19.61], [6.03, 6.24, 30.91], [2.94, 6.23, 30.71], [1.32, 8.31, 29.53], [4.56, 8.31, 29.53], [2.94, 6.23, 27.97], [6.02, 6.23, 28.06], [4.49, 8.31, 26.55], [1.39, 8.31, 26.54], [6.03, 6.23, 25.13], [2.93, 6.23, 25.1], [1.4, 8.35, 23.63], [4.46, 8.31, 23.71], [2.85, 6.23, 22.2], [6.13, 6.23, 22.29], [4.7, 8.08, 20.98], [1.25, 8.34, 20.71], [6.03, 10.39, 30.91], [2.94, 10.38, 30.71], [1.32, 0.0, 29.53], [4.56, 0.01, 29.53], [2.94, 10.39, 27.97], [6.02, 10.39, 28.06], [4.49, 0.0, 26.55], [1.39, 0.0, 26.54], [6.02, 10.41, 25.06], [2.94, 10.4, 25.05], [1.43, 0.0, 23.58], [4.47, 0.0, 23.59], [2.97, 10.33, 22.1], [6.08, 10.45, 22.07], [4.66, 12.46, 20.7], [1.58, 0.0, 20.69], [6.03, 2.09, 30.91], [2.94, 2.08, 30.71], [1.32, 4.16, 29.53], [4.56, 4.16, 29.53], [2.94, 2.08, 27.97], [6.02, 2.08, 28.06], [4.49, 4.16, 26.55], [1.39, 4.16, 26.54], [6.02, 2.06, 25.06], [2.94, 2.06, 25.05], [1.4, 4.12, 23.62], [4.46, 4.16, 23.71], [2.97, 2.14, 22.1], [6.08, 2.02, 22.06], [4.7, 4.39, 20.98], [1.25, 4.13, 20.71]], "largest_force_eV_per_A": 0.021}, "run_times": ["structure search with the learned potential PET-MAD and D3 (98 atoms): 148 s on 16 vCPUs (AMD EPYC).", "r²SCAN+rVV10 relaxation of a slab in our DFT code, 7 runs (48 to 98 atoms): 65 to 496 s each on 16 vCPUs (AMD EPYC).", "r²SCAN+rVV10 single point of a slab in our DFT code, 7 runs (48 to 98 atoms): 42 to 387 s each on 16 vCPUs (AMD EPYC, Intel Xeon)."]}